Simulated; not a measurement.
{"formula": "BaThAs2", "space_group": "R-3m", "property": "Bader charges", "method": {"name": "r²SCAN+rVV10, with Bader's analysis of the density", "program": "our DFT code", "known_error": "In our tests on over 100 crystals, our DFT code's and VASP's mean charges of an element differed by 0.01 e in the median, and by about 0.3 e at most, in perchlorates, where our DFT code's match a calculation with all the electrons."}, "notes": ["A Bader charge is not an oxidation state: in a salt it's usually smaller, and in an alloy it also counts how the atoms share the space.", "Our own script averages the atoms' charges, and gives any maximum of the density on a bond between two like atoms of a non-metal or metalloid to those atoms.", "The values leave out spin–orbit coupling.", "The remaining notes are on the crystal's structure and ground state.", "With spin–orbit coupling a gap in r²SCAN+rVV10 is usually too narrow, so it needn't be nearer the real one than the gap without."], "caution": "The crystal's structure or ground state is in some doubt; see the notes after the results.", "structure": {"cell": {"a": 4.411, "c": 22.535}, "sites": [["Ba", "3a", 0, 0, 0], ["Th", "3b", 0, 0, 0.5], ["As", "6c", 0, 0, 0.2379]], "relaxed_in": "r²SCAN+rVV10", "starting_structure": "a calculated one from the Open Quantum Materials Database"}, "values": {"mean_charges_e": {"Ba": 1.33, "Th": 2.03, "As": -1.68}, "mean_basin_volumes_Å3": {"Ba": 28.4, "Th": 23.8, "As": 37.2}}, "ground_state": {"method": "r²SCAN+rVV10", "program": "our DFT code", "energy_above_hull_meV_per_atom": 0, "magnetic_order": "none"}, "notes_on_the_results": {"notes": ["The remaining notes are on the crystal's structure and ground state.", "At its size, the gap in r²SCAN+rVV10 is typically 20 to 40% too narrow, by our tests, and can be under half the real one."]}, "run_times": {"this_property": ["Our DFT code, r²SCAN+rVV10 single point with Bader charges (4 atoms, 338 k-points): 11 s on 4 vCPUs (AMD EPYC)."]}}